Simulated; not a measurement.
{"formula": "Ca4AgCd3", "space_group": "R-3m", "property": "relaxed structure and formation energy", "method": {"name": "r²SCAN", "program": "dft", "known_error": "On alloys and other crystals with few anions or none in our tests, it missed measured formation enthalpies by 0.05 eV per atom and volumes by 1.5% on average. Its competing phases and elements may have used any of our builds. Put on one zero, their energies agreed within 0.13 meV per atom in nine of ten, but about one magnetic run in fifty ended in another state."}, "notes": ["A learned potential took the relaxation's first steps, and DFT finished it. No distortion of lower symmetry was looked for, except any that an order of spins or orbitals brings, so the crystal may be unstable against one.", "The hull is built from a list of measured and predicted phases of these elements, in the same method. Most of those were relaxed by a learned potential and then loosely by DFT, which in a few left the potential's cell as it was.", "In our tests the cohesive energies of 22 transition metals missed by 0.4 eV per atom on average, and a compound carries its elements' errors in proportion.", "The states at the Fermi level are averaged over about 0.1 eV.", "A label such as Ca1 counts that element's sites, in the structure's order.", "The formation energy is relative to fcc Ca, fcc Ag and hcp Cd.", "Our list of phases has no other structure of this formula, so none was compared."], "structure": {"cell": {"a": 5.35, "c": 26.227}, "sites": [["Ca", "6c", 0, 0, 0.1229], ["Ca", "6c", 0, 0, 0.3731], ["Ag", "3a", 0, 0, 0], ["Cd", "3b", 0, 0, 0.5], ["Cd", "6c", 0, 0, 0.2475]], "relaxed_in": "r²SCAN", "before_relaxation": {"source": "a calculated one from the Alexandria database", "space_group": "R-3m", "cell": {"a": 5.394, "c": 26.291}, "sites": [["Ca", "6c", 0, 0, 0.123], ["Ca", "6c", 0, 0, 0.3733], ["Ag", "3a", 0, 0, 0], ["Cd", "3b", 0, 0, 0.5], ["Cd", "6c", 0, 0, 0.2475]]}}, "values": {"formation_energy_eV_per_atom": -0.342, "energy_above_hull_meV_per_atom": 15, "cohesive_energy_eV_per_atom": 2.14, "band_gap_eV": 0.0, "states_at_fermi_level_per_eV_per_atom": 0.49, "unenhanced_sommerfeld_coefficient_mJ_per_K2_per_mol_of_atoms": 1.16, "density_g_per_cm3": 4.64, "volume_Å3_per_atom": 27.09, "magnetic_order": "none", "dimensions_of_bonding": 3, "is_polar": false, "nearest_neighbours_Å": {"Ca–Ag": 3.22, "Ca–Cd": 3.24}, "neighbours": {"Ca1": "1 Ag at 3.22 Å, 7 Cd (3 at 3.24, 1 at 3.27 and 3 at 3.30 Å) and 6 Ca (3 at 3.78 and 3 at 3.85 Å)", "Ca2": "3 Ag at 3.26 Å, 5 Cd (1 at 3.29, 3 at 3.32 and 1 at 3.33 Å) and 6 Ca (3 at 3.73 and 3 at 3.78 Å)", "Ag": "8 Ca (2 at 3.22 and 6 at 3.26 Å) [cube]", "Cd1": "8 Ca (6 at 3.30 and 2 at 3.33 Å) and 6 Cd at 3.75 Å", "Cd2": "8 Ca at 3.24 to 3.32 Å and 3 Cd at 3.75 Å"}, "shortest_distances_of_other_pairs_Å": {"Ag–Cd": 3.82}, "lowest_mixture_of_other_formulas": [{"formula": "CaCd", "space_group": "Pm-3m", "share_of_atoms": 0.75, "formation_energy_eV_per_atom": -0.374, "structure_is_from": "the Materials Project"}, {"formula": "CaAg", "space_group": "Cmcm", "share_of_atoms": 0.25, "formation_energy_eV_per_atom": -0.306, "structure_is_from": "the Materials Project"}], "energy_above_that_mixture_meV_per_atom": 15}, "notes_on_the_results": {"notes": ["The relaxed crystal is itself among the listed phases, one from Alexandria.", "No lower state came from starting with parallel spins."]}, "run_times": {"relaxation_and_ground_state": ["The learned potential PET-MAD, first guess at the structure, which DFT may not use (8 atoms): 9 s on 4 vCPUs (Intel Xeon).", "r²SCAN single point, 5 runs (8 atoms): from 5 s (49 k-points, spin-polarised) to 17 s (196 k-points, spin-polarised, light settings) on 4 vCPUs, summing to 54 s.", "r²SCAN relaxation (8 atoms, 196 k-points, 4 steps): 15 s on 4 vCPUs (Intel Xeon 6975P-C).", "r²SCAN single point with band energies (8 atoms, 242 k-points, bands at 98 k-points): 17 s on 4 vCPUs (Intel Xeon 6975P-C).", "Together these used 6.3 vCPU-minutes."]}}